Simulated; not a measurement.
{"formula": "Cu3Au", "space_group": "Pm-3m", "property": "the elastic constants, and the bulk, shear and Young's moduli", "method": {"name": "small strains, starting from the crystal as relaxed in PBEsol", "program": "our DFT code", "run_in": "PBEsol", "as_run": ["Our DFT code strained the relaxed crystal, in PBEsol."], "in_general": "The cell is strained slightly along each independent direction, its atoms are relaxed, and the elastic constants are read from the stresses, in the ground state's own method and magnetic order. The moduli are Hill's means for a dense polycrystal at 0 K. They say how a perfect crystal gives at first, and nothing of when it yields or breaks. Our DFT code, VASP or ABINIT gives the forces and stresses, and our own scripts fit the constants to them. Outside our DFT code they also relax the atoms, and they correct VASP's stress for its cutoff.", "caveats": ["It also exists as a random alloy. This is the ordered form, which has the same cubic axes."]}, "notes": ["Our DFT code strained the relaxed crystal, in PBEsol."], "structure": {"cell": {"a": 3.713}, "sites": [["Cu", "3c", 0, 0.5, 0.5], ["Au", "1a", 0, 0, 0]], "relaxed_in": "PBEsol", "starting_structure": "a measured one from the Crystallography Open Database"}, "values": {"bulk_modulus_in_GPa": 171, "shear_modulus_in_GPa": 56, "Young's_modulus_in_GPa": 152}, "notes_on_the_results": {"notes": ["Elastic constants in GPa (atoms relaxed under strains of about 2%): C₁₁ = 215, C₁₂ = 149, C₄₄ = 80.9.", "A polycrystal, by Hill's mean: bulk modulus 171 GPa, shear modulus 56.4 GPa, Young's modulus 152 GPa, Poisson's ratio 0.35."]}, "run_times": {"this_calculation": ["Our DFT code, PBEsol relaxation in a fixed cell for the elastic constants, 2 runs (4 atoms, 20×20×20 k-mesh, 1 step): 13 to 14 s each on 16 vCPUs (Intel Xeon)."]}}